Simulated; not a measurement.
{"material": "amorphous SiO₂/largely crystalline HfO₂ with an oxide layer of 50% Pr and 50% W", "family": "dipole layers between amorphous silica and largely crystalline hafnia", "design": {"dopant": "Pr", "codopant": "W", "share": 50}, "added_cations_1e14_per_cm2": {"Pr": 3.63, "W": 3.63}, "method": "Learned potentials made this structure. NEP89 quenched the two films, and PET-MAD relaxed them, and then, with every mass set to 25 u, melted the middle of the stack at 5000 K, held it at 3200 K for 4.5 ps, cooled it to 1400 K in 9 ps and then to 100 K, and relaxed it. r²SCAN in our DFT code at 500 eV (PAW, Γ point, dipole correction) then relaxed it for up to 12 steps, towards 0.12 eV/Å. Atoms tagged 0 stayed where the potentials put them, and those tagged 2 moved as one body. The undoped stacks' and crystalline oxides' values were calculated beforehand in our DFT code, with the same PAW files. A threshold shift is the vacuum step of a blank, which is the same stack with a layer of HfO₂, less this stack's. The learned potential is poor for open 4f shells, so it melted La in place of Pr, and only the DFT relaxation tells the two apart. There Pr is trivalent, with its 4f electrons held in the core, so their levels are left out of the gap.", "check_against_measurements": "This method missed its check: for six elements, differences between mean shifts were 0.32 V off, where 0.25 was allowed and predicting no change gives 0.44. That supports a large change's direction, and not its size. The other quantities are unchecked. No measured shift was compared for Pr. No measured shift was compared for W.", "limits": "There is no silicon channel, gate metal or fixed charge, and the layer was put at the interface by hand. The potentials have no explicit long-range electrostatics. PET-MAD's energies favour large dipoles more than r²SCAN's do, so it probably exaggerates differences between layers. The slab's free faces can set its gap. The melt's height is fixed by an assumed volume for each oxide, which the added thickness mostly repeats.", "note": "This is one small glass. Its step scatters from glass to glass by 0.6 to 1.2 V, depending on the layer, so only the mean of many is a prediction. A state's shares are as our DFT code divides it among the atoms, and another division would give other shares.", "caution": "Some of these results are doubtful; see the notes after them.", "zero_of_the_shifts": "The blank only adds HfO₂ to HfO₂, which should shift nothing, yet its vacuum step lies 0.26 ± 0.05 V from that of the stack with no layer, for an unknown cause. So the zero of these shifts is unsure by about that much, and those from the blank were mostly more negative than the measured ones.", "threshold_shift_of_all_cells_V": {"mean": -0.408, "standard_error": 0.081, "cells": 127, "mean_from_the_stack_with_no_layer": -0.145}, "r2SCAN": {"vacuum_step_hafnia_less_silica_eV": -0.479, "slab_gap_eV": 3.04, "highest_filled_state_shares": {"O": 0.94, "Si": 0.01, "Hf": 0.02, "W": 0.0, "Pr": 0.03}, "lowest_empty_state_shares": {"O": 0.36, "Si": 0.0, "Hf": 0.06, "W": 0.58, "Pr": 0.0}, "threshold_shift_V": -1.343, "largest_force_left_eV_per_angstrom": 0.295, "dopants": {"Pr": {"effective_coordination_number": 4.28, "oxygen_bond_angstrom": 2.341, "share_of_its_oxygens_on_Si": 0.4, "share_of_its_oxygens_on_Hf": 0.3}, "W": {"effective_coordination_number": 4.38, "oxygen_bond_angstrom": 1.826, "share_of_its_oxygens_on_Si": 0.0, "share_of_its_oxygens_on_Hf": 0.63}}, "Si_O_Si_bridges": 45, "oxygens_on_one_Si": 6, "O_O_bonds": 0}, "structure_from_the_learned_potentials": {"cell_angstrom": [10.5, 10.5, 30.0], "elements": "O O Si O O O O O O Si Si Si Si O O Si O Si O O O Si Si O O Si O O Si O O O O Si O Si Si O O Si O O O O O O O O Si O O O Si O O O O Si Si Si Si O Si Si O O O O O Si O O Hf O O Hf O Hf Hf O O O Hf Hf O O Hf O Hf O Hf O O O Hf O Hf O O O O O Hf O O O O O O O O O O O O O O O O Hf O O Hf Hf O O O Hf O O Hf Hf O O O Hf O O Hf Hf O Hf Hf Hf O O O W O Pr O O O O W Pr W Pr O W O O O O O O O O O Pr", "tags": "11001001010010001110111011101010100111100110100101100101011000010011101021212121212121112222221211111221222211121111211111121122221122221221212211111111111111111111111111", "positions_angstrom": [[9.524, 2.213, 10.008], [4.418, 8.42, 9.868], [0.344, 5.976, 6.167], [9.718, 9.804, 5.355], [3.305, 4.314, 9.843], [4.152, 6.838, 7.854], [7.251, 0.693, 5.24], [9.759, 4.629, 10.93], [0.529, 8.757, 7.474], [7.027, 10.059, 11.285], [0.458, 9.596, 8.846], [3.5, 6.407, 6.427], [5.845, 5.73, 11.664], [6.832, 5.11, 6.717], [0.654, 3.058, 7.898], [5.507, 4.121, 6.585], [6.924, 10.206, 9.698], [9.58, 8.563, 11.206], [8.006, 5.572, 9.127], [6.113, 8.684, 7.859], [2.54, 5.204, 12.719], [4.854, 3.913, 9.653], [8.606, 5.78, 10.607], [4.323, 5.068, 5.97], [0.175, 8.61, 12.36], [2.237, 9.873, 11.222], [5.13, 4.656, 12.641], [5.189, 3.599, 8.093], [0.42, 2.089, 9.189], [5.562, 2.706, 5.713], [5.622, 5.268, 10.139], [8.28, 10.356, 7.443], [7.373, 1.024, 11.774], [6.818, 10.139, 8.126], [4.544, 0.043, 5.323], [2.41, 1.735, 11.424], [3.655, 4.124, 13.218], [5.604, 9.628, 11.908], [9.683, 9.423, 9.819], [5.759, 1.071, 5.877], [3.595, 9.379, 7.474], [7.454, 6.032, 11.72], [5.402, 2.674, 10.613], [9.48, 6.137, 7.096], [7.663, 4.166, 16.218], [8.721, 3.647, 7.447], [3.735, 7.748, 5.465], [1.644, 9.131, 9.889], [0.486, 8.895, 5.84], [1.51, 2.543, 10.318], [9.634, 7.028, 10.622], [1.92, 6.02, 6.644], [4.563, 8.34, 8.278], [7.684, 3.429, 11.567], [1.916, 9.595, 5.395], [5.07, 7.086, 12.037], [0.292, 7.362, 5.27], [4.576, 8.488, 11.475], [6.46, 2.378, 11.851], [8.717, 0.44, 5.971], [3.476, 9.358, 5.845], [0.119, 4.393, 5.688], [10.071, 3.192, 6.682], [9.26, 3.084, 11.384], [9.642, 1.796, 5.97], [0.574, 0.648, 8.47], [3.077, 8.764, 12.049], [3.281, 0.57, 10.666], [5.884, 2.305, 13.332], [8.234, 5.179, 7.584], [8.117, 8.972, 11.779], [5.866, 0.78, 7.473], [6.645, 5.837, 23.234], [0.86, 5.112, 18.888], [4.896, 6.951, 22.943], [6.684, 6.75, 19.44], [6.644, 4.464, 24.706], [4.935, 4.042, 20.632], [1.398, 3.174, 24.334], [3.228, 8.243, 20.842], [3.147, 4.465, 24.705], [6.62, 8.265, 20.841], [8.396, 8.424, 24.33], [3.158, 1.492, 19.387], [1.399, 9.679, 22.747], [6.821, 1.098, 17.236], [8.382, 4.048, 20.633], [10.158, 2.979, 20.914], [3.145, 5.837, 23.231], [3.146, 9.714, 24.706], [10.146, 0.591, 23.23], [10.146, 4.467, 24.707], [3.146, 2.024, 24.76], [6.646, 7.274, 24.759], [1.44, 9.291, 20.649], [1.398, 4.428, 22.75], [10.079, 6.693, 19.439], [10.097, 5.53, 21.094], [4.918, 5.536, 19.306], [6.708, 0.291, 21.049], [10.047, 1.278, 17.263], [8.394, 4.429, 22.751], [8.396, 3.173, 24.333], [8.444, 0.068, 18.967], [10.146, 2.026, 24.758], [3.145, 7.273, 24.756], [4.896, 1.702, 22.943], [10.146, 7.276, 24.758], [1.376, 10.392, 15.215], [3.159, 3.057, 20.834], [10.183, 8.251, 20.842], [8.394, 9.678, 22.746], [8.287, 5.354, 19.066], [10.094, 0.273, 21.075], [1.413, 0.086, 19.172], [4.903, 0.203, 19.158], [8.396, 6.953, 22.942], [2.972, 5.654, 20.843], [8.409, 7.869, 19.159], [6.613, 1.504, 19.372], [3.168, 0.294, 21.101], [1.428, 0.538, 12.092], [10.213, 1.489, 19.426], [6.646, 0.588, 23.233], [6.706, 5.521, 21.108], [6.628, 2.969, 20.893], [10.145, 9.717, 24.699], [1.397, 8.424, 24.33], [4.896, 9.675, 22.749], [1.398, 1.705, 22.943], [8.424, 9.344, 20.614], [1.33, 4.074, 20.563], [4.897, 4.426, 22.748], [6.647, 2.024, 24.759], [6.647, 9.715, 24.705], [4.896, 8.421, 24.332], [1.412, 2.59, 19.132], [8.396, 1.704, 22.942], [3.146, 0.588, 23.234], [1.254, 5.491, 16.803], [1.396, 6.954, 22.941], [4.924, 9.425, 20.652], [10.145, 5.839, 23.234], [4.897, 3.173, 24.332], [4.832, 7.926, 19.057], [6.744, 6.653, 17.285], [8.536, 1.056, 15.15], [8.145, 5.824, 16.574], [3.197, 8.958, 16.957], [10.371, 8.283, 14.727], [4.358, 0.289, 15.059], [10.057, 2.679, 12.682], [1.541, 7.6, 19.245], [3.085, 1.354, 17.248], [2.982, 10.443, 16.126], [0.228, 2.096, 14.771], [3.359, 6.826, 19.364], [5.546, 2.439, 15.469], [3.004, 6.12, 17.749], [8.507, 0.411, 16.822], [9.864, 6.306, 17.244], [3.814, 3.78, 14.765], [4.935, 2.703, 19.023], [1.257, 6.854, 15.403], [8.409, 2.571, 19.177], [8.823, 9.205, 16.488], [8.434, 6.581, 15.012], [0.815, 3.862, 15.905], [3.074, 2.722, 12.476], [1.727, 5.482, 10.775]]}, "structure_after_r2SCAN": {"cell_angstrom": [10.5, 10.5, 30.0], "elements": "O O Si O O O O O O Si Si Si Si O O Si O Si O O O Si Si O O Si O O Si O O O O Si O Si Si O O Si O O O O O O O O Si O O O Si O O O O Si Si Si Si O Si Si O O O O O Si O O Hf O O Hf O Hf Hf O O O Hf Hf O O Hf O Hf O Hf O O O Hf O Hf O O O O O Hf O O O O O O O O O O O O O O O O Hf O O Hf Hf O O O Hf O O Hf Hf O O O Hf O O Hf Hf O Hf Hf Hf O O O W O Pr O O O O W Pr W Pr O W O O O O O O O O O Pr", "tags": "11001001010010001110111011101010100111100110100101100101011000010011101021212121212121112222221211111221222211121111211111121122221122221221212211111111111111111111111111", "positions_angstrom": [[9.425, 2.188, 9.898], [4.38, 8.447, 9.859], [0.344, 5.976, 6.167], [9.718, 9.804, 5.355], [3.241, 4.187, 9.728], [4.152, 6.838, 7.854], [7.251, 0.693, 5.24], [9.65, 4.583, 10.831], [0.529, 8.757, 7.474], [6.987, 10.063, 11.289], [0.458, 9.596, 8.846], [3.5, 6.407, 6.427], [5.783, 5.733, 11.655], [6.832, 5.11, 6.717], [0.654, 3.058, 7.898], [5.507, 4.121, 6.585], [6.918, 10.207, 9.696], [9.563, 8.594, 11.139], [7.973, 5.652, 9.097], [6.113, 8.684, 7.859], [2.573, 5.272, 12.628], [4.805, 3.875, 9.642], [8.551, 5.792, 10.596], [4.323, 5.068, 5.97], [0.235, 8.804, 12.204], [2.096, 9.843, 11.332], [5.121, 4.666, 12.661], [5.189, 3.599, 8.093], [0.368, 2.079, 9.173], [5.562, 2.706, 5.713], [5.531, 5.245, 10.142], [8.28, 10.356, 7.443], [7.328, 1.034, 11.766], [6.818, 10.139, 8.126], [4.544, 0.043, 5.323], [2.393, 1.756, 11.429], [3.627, 4.193, 13.208], [5.569, 9.632, 11.897], [9.619, 9.355, 9.705], [5.759, 1.071, 5.877], [3.595, 9.379, 7.474], [7.393, 6.041, 11.681], [5.319, 2.63, 10.595], [9.48, 6.137, 7.096], [7.649, 3.68, 15.815], [8.721, 3.647, 7.447], [3.735, 7.748, 5.465], [1.603, 9.163, 9.912], [0.486, 8.895, 5.84], [1.413, 2.528, 10.348], [9.634, 7.0, 10.736], [1.92, 6.02, 6.644], [4.563, 8.34, 8.278], [7.572, 3.426, 11.507], [1.916, 9.595, 5.395], [5.041, 7.106, 12.012], [0.292, 7.362, 5.27], [4.523, 8.502, 11.47], [6.367, 2.364, 11.851], [8.717, 0.44, 5.971], [3.476, 9.358, 5.845], [0.119, 4.393, 5.688], [10.071, 3.192, 6.682], [9.123, 3.048, 11.28], [9.642, 1.796, 5.97], [0.574, 0.648, 8.47], [3.038, 8.769, 12.083], [3.168, 0.532, 10.7], [5.758, 2.301, 13.301], [8.234, 5.179, 7.584], [8.113, 8.984, 11.741], [5.866, 0.78, 7.473], [6.721, 5.318, 22.637], [1.031, 4.666, 18.325], [4.972, 6.431, 22.346], [6.761, 6.29, 18.849], [6.72, 3.945, 24.109], [5.019, 3.574, 20.027], [1.474, 2.654, 23.737], [3.305, 7.749, 20.271], [3.223, 3.945, 24.108], [6.698, 7.777, 20.258], [8.473, 7.904, 23.732], [3.225, 1.015, 18.826], [1.475, 9.16, 22.15], [6.823, 0.69, 16.656], [8.461, 3.576, 20.019], [10.226, 2.492, 20.313], [3.221, 5.318, 22.634], [3.222, 9.195, 24.109], [10.222, 0.071, 22.633], [10.222, 3.948, 24.109], [3.223, 1.504, 24.163], [6.723, 6.754, 24.162], [1.516, 8.817, 20.049], [1.474, 3.909, 22.153], [10.209, 6.225, 18.848], [10.159, 5.03, 20.481], [5.01, 5.065, 18.705], [6.78, -0.209, 20.476], [10.043, 0.765, 16.701], [8.471, 3.909, 22.154], [8.473, 2.654, 23.736], [8.441, -0.389, 18.406], [10.222, 1.506, 24.161], [3.222, 6.754, 24.159], [4.972, 1.183, 22.346], [10.222, 6.757, 24.16], [1.371, 9.835, 14.882], [3.261, 2.562, 20.233], [10.275, 7.762, 20.264], [8.471, 9.159, 22.149], [8.358, 4.878, 18.412], [10.18, -0.224, 20.464], [1.513, -0.39, 18.555], [4.979, -0.237, 18.606], [8.472, 6.434, 22.345], [3.077, 5.152, 20.263], [8.509, 7.381, 18.595], [6.7, 1.025, 18.821], [3.225, -0.21, 20.512], [1.411, 0.618, 12.204], [10.28, 1.016, 18.833], [6.722, 0.068, 22.636], [6.801, 5.022, 20.496], [6.696, 2.48, 20.306], [10.222, 9.197, 24.102], [1.474, 7.904, 23.733], [4.972, 9.156, 22.152], [1.474, 1.186, 22.346], [8.506, 8.848, 20.03], [1.413, 3.584, 19.971], [4.973, 3.907, 22.151], [6.723, 1.504, 24.162], [6.723, 9.195, 24.108], [4.973, 7.902, 23.735], [1.48, 2.108, 18.551], [8.472, 1.185, 22.345], [3.222, 0.069, 22.637], [1.405, 4.982, 16.188], [1.472, 6.434, 22.344], [5.002, 8.938, 20.066], [10.221, 5.32, 22.637], [4.973, 2.653, 23.735], [4.909, 7.463, 18.479], [6.821, 6.227, 16.717], [8.628, 0.451, 14.568], [8.231, 5.316, 16.12], [3.605, 8.555, 16.269], [10.353, 7.843, 14.445], [4.239, 0.139, 14.402], [9.973, 2.626, 12.519], [1.634, 7.175, 18.646], [3.207, 0.957, 16.71], [3.069, 10.027, 15.574], [0.248, 1.525, 14.336], [3.445, 6.354, 18.79], [5.281, 2.281, 15.455], [3.125, 5.725, 17.159], [8.472, -0.065, 16.261], [10.004, 5.85, 16.699], [3.679, 3.888, 14.776], [5.04, 2.278, 18.36], [1.347, 6.379, 14.858], [8.479, 2.114, 18.579], [8.717, 8.704, 16.026], [8.562, 6.031, 14.536], [0.781, 3.361, 15.405], [3.032, 2.786, 12.447], [1.6, 5.191, 10.747]]}, "notes_on_the_results": {"known_limit": "Where our DFT code holds a lanthanide's 4f shell in the core, it uses pslibrary's PAW files with an added f projector. That projector was set by agreement with VASP, so a repeat in VASP isn't wholly independent. "}, "run_times": ["melt and quench of 2 cells with the learned potential PET-MAD, 64 runs (170 atoms): 2,576 to 5,684 s each on 4 vCPUs (AMD EPYC, Intel Xeon).", "r²SCAN relaxation in our DFT code, 128 runs (170 atoms): 158 to 1,750 s each on 16 vCPUs (AMD EPYC, Intel Xeon).", "HSE06 single point in our DFT code, 4 runs (170 atoms): 580 to 999 s each on 16 vCPUs (AMD EPYC, Intel Xeon)."]}